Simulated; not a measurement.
{"formula": "Zn4SeS3", "space_group": "P-43m", "property": "barrier to an ion's migration", "of": {"ion": "Zn", "charge": 2, "mechanism": "vacancy", "path": "the easiest"}, "method": {"name": "r²SCAN in a supercell, on paths from nudged elastic bands in the learned potential PET-MAD", "program": "The DFT code, with UPET 0.3.1 and ASE 3.30 for the paths", "known_error": "For doubly charged ions in crystals without moments we have compared only four barriers with measurements, which plain r²SCAN missed by 0.1 to 0.3 eV, three of them too low."}, "notes": ["The barrier is the least energy, above the lowest form of one isolated vacancy, at which the hops that were found join into an endless path. The energy to make the vacancy, its binding to other defects, and zero-point motion are left out.", "The supercell has 64 atoms and repeats every 10.9 Å, with the crystal's lattice held. The vacancy is made by removing Zn²⁺, against a uniform background charge, so no polaron goes with it.", "The potential's own values, the neighbours at the saddle and the size corrections come from structures that the learned potential PET-MAD relaxed and DFT didn't. The potential was trained on r²SCAN, and has no notion of charge.", "Each energy has its own size correction, for the strain between the defect and its periodic copies, which the potential finds in a cell of 256 atoms. By a sum over point charges, the charge's interaction with its copies makes the barrier too high by about 0.6 eV divided by the static permittivity, which wasn't calculated.", "Fixed settings of the search for hops, unless a run says otherwise: BFGS relaxes the defect's forms to 0.015 eV/Å or for 150 steps, whichever comes first. A band starts with 5 to 9 images between its ends, and has springs of 1 eV/Å² and the improved tangent. FIRE moves it to 0.3 eV/Å or for 25 steps, and then, with its top image climbing and looser limits for the others, to 0.04 eV/Å or for 80 steps. A band that passes a resting place is split there. A top image that hasn't settled is then moved on its own, by BFGS. A hop is given up if its ends relax to other places, if over 0.12 eV/Å is left on its top image, or if an atom jumps over 2.2 Å between images. In a larger cell BFGS relaxes each form and saddle to 0.01 eV/Å or for 110 steps, with a saddle kept from moving along its band. Any band still running 120 minutes into the search is stopped, and so is any relaxation at 180 minutes.", "Fixed settings of DFT's correction of a hop: it takes up to 10 quasi-Newton steps, which start from the potential's force constants and move no atom over 0.2 Å. They end once the next is predicted to change the energy by under 0.02 eV, or 0.06 after the last that is allowed, and that change is added. A saddle whose first forces reach 0.15 eV/Å (rms) is also tested by a step off it, if any step is left.", "The remaining notes are on the crystal's structure and ground state.", "The gap in r²SCAN is typically 20 to 30% too narrow, by our tests."], "caution": "Some of these results are doubtful; see the notes after them.", "values": {"barrier_eV": 1.1, "path_crosses_the_crystal": "in all three directions", "hops_calculated_in_DFT": [{"between": "two Zn sites", "length_Å": 3.86, "direction": "along ⟨110⟩", "saddle_above_the_lowest_form_eV": 1.1}], "neighbours_of_the_moving_ion": {"at_the_limiting_saddle": "1 S at 2.21 Å and 2 Se at 2.65 Å", "nearest_other_atom_there": "S at 2.70 Å", "nearest_S_there_had_they_not_moved": "1.95 Å", "nearest_S_when_it_is_on_its_lattice_site": "3 at 2.34 Å"}, "size_correction_in_the_barrier_eV": -0.07, "by_the_learned_potential_alone": {"barrier_eV": 1.16, "energies_along_the_limiting_hop_without_size_correction_eV": [0.0, 0.22, 0.64, 1.03, 1.23, 1.08, 0.68, 0.23, 0.0], "limiting_hop_bows_by_Å": 0.7}}, "structure": {"cell": {"a": 5.459}, "sites": [["Zn", "4e", 0.2563, 0.2563, 0.2563], ["Se", "1a", 0, 0, 0], ["S", "3c", 0, 0.5, 0.5]], "relaxed_in": "r²SCAN", "starting_structure": "an ordered model of a disordered alloy, made by putting other elements into a structure from the Materials Project or the Crystallography Open Database and relaxing it with the learned potential PET-OMat"}, "ground_state": {"method": "r²SCAN", "program": "dft", "energy_above_hull_meV_per_atom": 8, "magnetic_order": "none"}, "notes_on_the_results": {"notes": ["For the vacancy and the saddle, DFT's energy is that of a structure which the potential relaxed and DFT didn't, since DFT's forces on it were already small.", "On the potential's vacancy and saddle, r²SCAN found forces of 0.07 eV/Å (rms), so small that the energy to be gained by relaxing was only estimated.", "In the supercell the potential has 1.23 eV for the saddle that limits its own easiest path, and on the same structures, with no atom moved, a second potential, PET-OMat, has 1.12 eV.", "The search follows a limited number of forms and hops, and can miss a lower path. Of 4 candidate hops, 3 were followed to a saddle."]}, "run_times": {"this_property": ["The learned potential PET-MAD, relaxations and nudged elastic bands for a vacancy's hops (63 atoms, at least 3 paths, minima and saddles relaxed again with 255 atoms): 3.2 min on 16 vCPUs (AMD EPYC).", "The learned potential PET-MAD, finite-difference Hessian to precondition DFT's steps, 2 runs (63 atoms): 55 s each on 4 vCPUs (AMD EPYC).", "r²SCAN single point, 2 runs (63 atoms, 1 k-point, charged cell): 42 s each on 4 vCPUs (Intel Xeon).", "Together these used 64 vCPU-minutes."]}}